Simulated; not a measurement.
{"formula": "MnGaRhO6", "space_group": "P4_2nm", "property": "plasma frequency and Fermi velocity", "method": {"name": "r²SCAN+U (U = 1.7 eV on Mn)", "program": "The DFT code and BoltzTraP2 26.3.1", "known_error": "In our tests on 28 metals, its plasma frequencies missed the measured ones by 13% in the median and were mostly too high, most of all in the magnets Fe and FeSn, at 1.7 and 2.6 times the measured."}, "notes": ["BoltzTraP2 interpolated the bands from 288 irreducible k-points. The sums over the Fermi surface are at 300 K, without spin–orbit coupling. The plasma frequency is Drude's, unscreened. All electrons are taken to have one mean free path λ, which isn't calculated. Correlations that make electrons heavier are left out.", "These figures depend on the U, and this method can leave a real Mott insulator metallic.", "These are the figures of the magnetic order that is given, and can change much with that order.", "The remaining notes are on the crystal's structure and ground state.", "r²SCAN+U can choose the wrong magnetic order, or give one to a crystal that really has none."], "caution": "Some of these results are doubtful; see the notes after them.", "structure": {"cell": {"a": 4.468, "c": 8.934}, "sites": [["Mn", "2a", 0, 0, 0], ["Ga", "2a", 0, 0, 0.3317], ["Rh", "2a", 0, 0, 0.6653], ["O", "4c", 0.1902, 0.1902, 0.8372], ["O", "4c", 0.1938, 0.1938, 0.1624], ["O", "4c", 0.1987, 0.1987, 0.4981]], "relaxed_in": "r²SCAN+U (U = 1.7 eV on Mn)", "starting_structure": "a calculated one from the Alexandria database"}, "values": {"plasma_frequency_eV": 0.19, "rms_fermi_velocity_1e5_m_per_s": 1.0, "resistivity_times_mean_free_path_1e-16_ohm_m2": null, "lowest_plasma_frequency_eV": 0.16, "highest_plasma_frequency_eV": 0.2, "resistivity_times_mean_free_path_along_best_axis_1e-16_ohm_m2": null, "resistivity_times_mean_free_path_along_worst_axis_1e-16_ohm_m2": null, "spin_polarisation_of_current_percent": 94}, "ground_state": {"method": "r²SCAN+U", "program": "dft", "energy_above_hull_meV_per_atom": 53, "magnetic_order": "ferrimagnetic"}, "notes_on_the_results": {"notes": ["The plasma frequency is 0.20 eV in the ab plane and 0.16 along c, with a root mean square of 0.19.", "The resistivity times λ is 1300 × 10⁻¹⁶ Ω m² in the ab plane and 1800 along c, with a harmonic mean of 1500. A product of over 999 isn't given as a value, since it is only rough, and the k-mesh's noise can make it far too low.", "The mean plasma frequency is 0.19 eV for the majority spin and 0.03 eV for the minority spin, which add in squares. In these sums the two spins have 0.01 and 0.00 states per eV and atom. With one relaxation time, the current's spin polarisation is 94%, in favour of the majority spin.", "A plasma frequency under 0.2 eV may be mostly the k-mesh's noise.", "In this method it has few carriers, whose number rests on a slight overlap of the bands, so these figures are only rough.", "The remaining notes are on the crystal's structure and ground state.", "The crystal comes out as a metal with its U, which suits insulators: a U favours moments, and an order of charges or orbitals that would open a gap can be missed.", "The ground state leaves out spin–orbit coupling, which is strong on Rh, and can change or remove the moments, and with them the order and any gap."]}, "run_times": {"this_property": ["r²SCAN+U single point with band energies, 5 runs (18 atoms, 486 k-points, spin-polarised): from 32 s (bands at 56 k-points) to 80 s (bands at 320 k-points) on 16 vCPUs (AMD EPYC), summing to 4.6 min.", "BoltzTraP2, band interpolation and Boltzmann transport, 3 runs (18 atoms, 7 bands): from 3 s (56 irreducible k-points) to 4 s (288 irreducible k-points) on 4 vCPUs (AMD EPYC), summing to 10 s.", "Together these used 75 vCPU-minutes."]}}